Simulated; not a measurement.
{"formula": "Ba2ZnRuO6", "space_group": "Fm-3m", "property": "plasma frequency and Fermi velocity", "method": {"name": "r²SCAN", "program": "The DFT code and BoltzTraP2 26.3.1", "known_error": "In our tests on 28 metals, its plasma frequencies missed the measured ones by 13% in the median and were mostly too high, most of all in the magnets Fe and FeSn, at 1.7 and 2.6 times the measured."}, "notes": ["BoltzTraP2 interpolated the bands from 145 irreducible k-points. The sums over the Fermi surface are at 300 K, without spin–orbit coupling. The plasma frequency is Drude's, unscreened. All electrons are taken to have one mean free path λ, which isn't calculated. Correlations that make electrons heavier are left out.", "These are the figures of the magnetic order that is given, and can change much with that order.", "The remaining notes are on the crystal's structure and ground state.", "Without a U, r²SCAN can turn an insulating oxide or halide with moments into a metal.", "r²SCAN can give a metal moments that are too large, or that the real one lacks, and can choose the wrong order."], "caution": "The crystal's structure or ground state is in some doubt; see the notes after the results.", "structure": {"cell": {"a": 8.068}, "sites": [["Ba", "8c", 0.25, 0.25, 0.25], ["Zn", "4a", 0, 0, 0], ["Ru", "4b", 0.5, 0.5, 0.5], ["O", "24e", 0.261, 0, 0]], "relaxed_in": "r²SCAN", "starting_structure": "a calculated one from the Alexandria database"}, "values": {"plasma_frequency_eV": 1.29, "rms_fermi_velocity_1e5_m_per_s": 1.08, "resistivity_times_mean_free_path_1e-16_ohm_m2": 35.3, "spin_polarisation_of_current_percent": 100}, "ground_state": {"method": "r²SCAN", "program": "dft", "energy_above_hull_meV_per_atom": 12, "magnetic_order": "ferromagnetic"}, "notes_on_the_results": {"notes": ["The mean plasma frequency is 1.29 eV for the majority spin and 0.00 eV for the minority spin, which add in squares. In these sums the two spins have 0.71 and 0.00 states per eV and atom. With one relaxation time, the current's spin polarisation is 100%, in favour of the majority spin.", "The remaining notes are on the crystal's structure and ground state.", "The Ru ions lie on a symmetry axis and, by a rough count from the net moment, may have their d level partly filled. Uniform strains that split it led to no clearly lower state, but no run started from a Jahn–Teller distortion that alternates from ion to ion. So r²SCAN could have missed a gap that needs such a distortion, or an order of the orbitals or charges.", "The ground state leaves out spin–orbit coupling, which is strong on Ru, and can change or remove the moments, and with them the order and any gap."]}, "run_times": {"this_property": ["r²SCAN single point with band energies (10 atoms, 864 k-points, bands at 29 k-points, spin-polarised): 21 s on 4 vCPUs (AMD EPYC).", "r²SCAN single point with band energies, 4 runs (10 atoms, 864 k-points, spin-polarised): from 12 s (bands at 72 k-points) to 25 s (bands at 320 k-points) on 16 vCPUs (AMD EPYC), summing to 72 s.", "BoltzTraP2, band interpolation and Boltzmann transport, 3 runs (10 atoms, 3 bands): from 2 s (72 irreducible k-points) to 3 s (145 irreducible k-points) on 4 vCPUs (AMD EPYC), summing to 8 s.", "Together these used 21 vCPU-minutes."]}}